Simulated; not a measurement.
{"formula": "CaFe4Sb12", "space_group": "Im-3", "property": "Mössbauer parameters", "of": {"nucleus": "121Sb"}, "method": {"name": "r²SCAN", "program": "dft", "known_error": "In our tests its isomer shifts missed 16 measured ones by 0.5 mm/s on average, and its quadrupole couplings missed 83 measured ones of various elements, three of them Sb's, by 10% in the median."}, "notes": ["The parameters are for atoms at rest. Velocities are for the γ ray of 37.13 keV. The coupling is eQVzz, for the ground level's tabulated quadrupole moment Q of −543 mb (Stone, IAEA, INDC(NDS)-0833, 2021).", "The hyperfine field rests on the calculated magnetic order, leaves out its orbital and dipolar parts, and isn't given as a value. At Sb in Pd₂MnSb it was 15% too large (Phys. Rev. C 13, OSTI 7362589).", "The isomer shift is against InSb, from the density at the nucleus by a straight line that is fitted to the measured shifts of 16 sites. In our tests that line put InSb itself at +0.47 mm/s, and not at zero. How well it ranks similar crystals hasn't been tested.", "Spin–orbit coupling is left out, which can move the gradients at and beside Sb. In our tests it moved some heavy elements' by next to nothing, and Bi's in Bi₂Se₃ by over half.", "The gradients are those of the magnetic state, whose order, uneven filling of the orbitals or slight distortion can give a site a gradient or an asymmetry that the structure's symmetry forbids.", "The remaining notes are on the crystal's structure and ground state.", "r²SCAN puts the magnetic metals Cr, Fe and Co too low in energy beside many of their compounds, so one that has been made can seem unstable, most of all where that element is among its competing phases.", "r²SCAN can give a metal moments that are too large, or that the real one lacks, and can choose the wrong order."], "structure": {"cell": {"a": 9.199}, "sites": [["Ca", "2a", 0, 0, 0], ["Fe", "8c", 0.25, 0.25, 0.25], ["Sb", "24g", 0, 0.1598, 0.3364]], "relaxed_in": "r²SCAN", "starting_structure": "a calculated one from the Materials Project"}, "values": {"sites": {"Sb": {"isomer_shift_mm_per_s": -0.67, "quadrupole_coupling_mm_per_s": 7.9, "Vzz_1e21_V_per_m2": -18.0, "asymmetry": 0.42, "Vzz_axis": "along ⟨100⟩", "contact_hyperfine_field_T": null}}}, "ground_state": {"method": "r²SCAN", "program": "dft", "energy_above_hull_meV_per_atom": 47, "magnetic_order": "antiferromagnetic"}, "notes_on_the_results": {"notes": ["At Sb the calculation gives a contact hyperfine field of zero.", "By Löwdin's projections, Sb's valence shell holds 1.71 s and 3.37 p electrons, of which the p orbital along the axis of Vzz holds 1.22 electrons, and the two across it 1.07 each on average. These counts move charge from anions to cations, so they compare only between sites with like neighbours, and to about 0.03 electron. In our tests an imbalance of under 0.2 electron followed the gradient poorly. In a few test crystals an s electron was worth about −19 mm/s of shift, and a p electron +1."]}, "run_times": {"this_property": ["r²SCAN single point with electric field gradients, 2 runs (34 atoms, spin-polarised): 37 s (5×5×5 k-mesh) and 56 s (128 k-points) on 16 vCPUs (AMD EPYC).", "r²SCAN single point (34 atoms, 128 k-points, spin-polarised): 48 s on 16 vCPUs (AMD EPYC).", "Together these used 38 vCPU-minutes."]}}